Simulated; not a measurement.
{"formula": "ScCu4Ga", "space_group": "F-43m", "property": "orbital make-up of the electronic states", "method": {"name": "r²SCAN, with Löwdin's projections of the states", "program": "our DFT code", "known_error": "In our tests on 61 crystals, our DFT code and VASP agreed within 0.05 eV on a centre and 1 point on a share nine times in ten, but another choice of orbitals often changes a share by 10 to 60% of itself, and typically moves a centre by 0.1 eV, or by 0.3 for an early metal's d and 0.7 for a metal's p."}, "notes": ["Our DFT code projects the states on free atoms' orbitals, made orthogonal by Löwdin's method, and our own script averages over energy, so counts and shares are approximate.", "A shell's centre is the mean energy of the middle 80% of its filled states, over all its element's atoms, and its marks are the means around their 10% and 90% points. Its count includes its share of the bonds, so a formally empty shell has one too.", "Energies are from the Fermi level, and states are counted down to −12 eV, or −17 for Sc 3d, Ga 4s and Ga 4p. A shell may have gaps between its marks, so its centre is a mean and needn't be a level. Weight in a distant band can pull a mark far out, and the centre too.", "Densities of states are of both spins, and are converged to about 5%, except beside narrow peaks and in dips. Those at the Fermi level are averaged over about 0.1 eV, so beside a steep edge they take in its tail.", "The rest of the states lies in shells that aren't named, such as most elements' outer s, or in no orbital, as between the atoms. Most metals' empty p shells aren't projected on, so their neighbours' counts and shares take in part of that weight.", "The d shell of Sc is wide enough to take in part of the neighbours' states, so its weight in the filled states and at the Fermi level can be too high."], "structure": {"cell": {"a": 6.88}, "sites": [["Sc", "4a", 0, 0, 0], ["Cu", "16e", 0.6248, 0.6248, 0.6248], ["Ga", "4c", 0.25, 0.25, 0.25]], "relaxed_in": "r²SCAN", "starting_structure": "a calculated one from the Alexandria database"}, "values": {"filled_shells": {"Sc 3d": {"electrons_per_atom": 1.9, "centre_eV": -2.66, "lower_mark_eV": -5.8, "upper_mark_eV": -0.4}, "Cu 3d": {"electrons_per_atom": 9.7, "centre_eV": -3.32, "lower_mark_eV": -4.6, "upper_mark_eV": -2.1}, "Ga 4s": {"electrons_per_atom": 1.3, "centre_eV": -6.75, "lower_mark_eV": -8.9, "upper_mark_eV": -2.0}, "Ga 4p": {"electrons_per_atom": 3.0, "centre_eV": -3.0, "lower_mark_eV": -6.3, "upper_mark_eV": -0.4}}, "states_at_the_fermi_level_per_eV_per_atom": 0.055, "mean_states_per_eV_per_atom_in_ranges_from_the_fermi_level": {"−1.5 to 0 eV": 0.46, "−0.3 to 0 eV": 0.22, "0 to 0.3 eV": 0.028, "0 to 1.5 eV": 0.43}, "shares_at_the_fermi_level_percent": {"Ga 4p": 34, "Sc 3d": 31, "Cu 3d": 20, "the rest": 15}, "states_at_the_fermi_level_per_eV_per_atom_of_its_element": {"Sc 3d": 0.1, "Cu 3d": 0.016, "Ga 4s": 0.0, "Ga 4p": 0.11}}, "ground_state": {"method": "r²SCAN", "program": "our DFT code", "energy_above_hull_meV_per_atom": 0, "magnetic_order": "none"}, "notes_on_the_results": {"notes": ["Within 1.5 eV of the Fermi level the density of states, per eV and atom and averaged over about 0.1 eV, is highest (0.91) at +1.15 eV. Within 1.5 eV of the Fermi level it is lowest (0.024) at +0.15 eV."]}, "run_times": {"this_property": ["Our DFT code, r²SCAN single point with density of states (6 atoms, 9×9×9 k-mesh, 17×17×17 k-mesh for the density of states): 28 s on 4 vCPUs (AMD EPYC)."]}}